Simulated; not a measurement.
{"formula": "SrGeO4H2", "space_group": "I-42d", "property": "Seebeck coefficient against doping and temperature", "of": {"carriers": "holes"}, "method": {"name": "Boltzmann equation at a constant relaxation time, on HSE06's bands with spin–orbit coupling", "program": "The DFT code and BoltzTraP2 26.3.1", "known_error": "In our only tests with gaps over 1 eV in r²SCAN, on three oxides and TiCoSb, whose gaps reach 2.2 eV, it fell short of all 14 measured coefficients, typically by a third. Our tests had bands that were fitted to HSE06's levels at fewer k-points."}, "notes": ["Each mass is that of one parabolic band with as many holes and the same conductivity or Seebeck coefficient.", "The values without an axis are for grains of all orientations side by side.", "While one sign of carrier conducts, the coefficient depends on how the relaxation time changes with energy, and not on its length. The second set of values has scattering in proportion to the density of states, which in doped crystals missed measurements by more, nearly always falling short, and sometimes had the wrong sign.", "Doping only moves the Fermi level in the static crystal's bands, which is crude at 10²¹ per cm³. Phonon drag and polarons are left out, and whether the crystal can be so doped or so heated isn't calculated.", "The remaining notes are on the crystal's structure and ground state.", "A real form can lie above another if it is made at high pressure or temperature. DFT can also misrank two forms, as r²SCAN puts rutile above anatase, and hcp Co above bcc.", "The gap in r²SCAN is typically 20 to 30% too narrow, by our tests."], "caution": "Some of these results are doubtful; see the notes after them.", "values": {"net_doping_per_cm3": [1e+18, 1e+19, 1e+20, 1e+21], "seebeck_coefficient_microvolt_per_K": {"300 K": [783, 585, 387, 194], "600 K": [856, 658, 460, 262], "900 K": [897, 698, 500, 302]}, "seebeck_coefficient_with_scattering_by_density_of_states_microvolt_per_K": {"300 K": [717, 518, 321, 133], "600 K": [814, 615, 417, 221], "900 K": [872, 673, 475, 278]}, "seebeck_coefficient_by_axis_microvolt_per_K": {"a": {"300 K": [781, 583, 385, 191], "600 K": [852, 653, 455, 257], "900 K": [892, 694, 496, 298]}, "c": {"300 K": [801, 603, 406, 221], "600 K": [889, 690, 492, 296], "900 K": [923, 724, 526, 328]}}, "conductivity_over_relaxation_time_1e18_per_ohm_m_s": {"300 K": [0.0042, 0.042, 0.42, 3.7], "600 K": [0.002, 0.02, 0.2, 1.9], "900 K": [0.0013, 0.013, 0.13, 1.2]}, "conductivity_over_relaxation_time_by_axis_1e18_per_ohm_m_s": {"a": {"300 K": [0.0057, 0.057, 0.56, 5.0], "600 K": [0.0027, 0.027, 0.26, 2.5], "900 K": [0.0017, 0.017, 0.17, 1.6]}, "c": {"300 K": [0.0013, 0.013, 0.13, 1.1], "600 K": [0.00078, 0.0078, 0.078, 0.75], "900 K": [0.00058, 0.0058, 0.058, 0.56]}}, "fermi_level_below_the_valence_band_top_eV": {"300 K": [-0.18, -0.12, -0.06, 0.01], "600 K": [-0.43, -0.31, -0.19, -0.07], "900 K": [-0.69, -0.52, -0.34, -0.15]}, "conductivity_mass_in_electron_masses": {"300 K": [6.7, 6.7, 6.7, 7.6], "600 K": [14, 14, 14, 15], "900 K": [22, 22, 22, 23]}, "seebeck_mass_in_electron_masses": {"300 K": [9.4, 9.4, 9.4, 9.1], "600 K": [8.3, 8.3, 8.3, 8.1], "900 K": [7.6, 7.6, 7.6, 7.4]}, "highest_power_factor_over_relaxation_time_1e10_W_per_m_K2_s": {"300 K": 14, "600 K": 13, "900 K": 11}, "doping_at_that_power_factor_per_cm3": {"300 K": 1e+21, "600 K": 1e+21, "900 K": 1e+21}, "seebeck_coefficient_at_that_power_factor_microvolt_per_K": {"300 K": 194, "600 K": 262, "900 K": 302}, "gap_of_these_bands_eV": 6.16}, "structure": {"cell": {"a": 7.329, "c": 6.723}, "sites": [["Sr", "4a", 0, 0, 0], ["Ge", "4b", 0, 0, 0.5], ["O", "16e", 0.0871, 0.172, 0.3438], ["H", "8d", 0.6747, 0.25, 0.125]], "relaxed_in": "r²SCAN", "starting_structure": "a calculated one from the Materials Project"}, "ground_state": {"method": "r²SCAN", "program": "dft", "energy_above_hull_meV_per_atom": 16, "magnetic_order": "none"}, "notes_on_the_results": {"notes": ["The holes are so heavy that they may hop rather than move in bands, which the calculation assumes.", "HSE06's levels were calculated at every k-point. A rough fit to them, from r²SCAN's bands, served only to choose the first of those k-points.", "The bands have a gap of 6.16 eV, against a gap of 4.98 eV in r²SCAN with spin–orbit coupling.", "Within 0.3 eV of their top, the valence bands have maxima at a point near k = (0.44, 0, 0) (4 valleys), at the zone-boundary point k = (1, 0, 0) (one valley, shared by 2 bands, 0.09 eV lower), at the zone-boundary point k = (0.5, 0.5, 0) (2 valleys, 0.09 eV lower), at a point near k = (0.65, 0, 0.01) (4 valleys, 0.15 eV lower) and further off at other points. Here k is in the reciprocal axes of the conventional cell. Valleys with a barrier of under 15 meV between them count as one. Where two bands cross, the interpolation can make the crossing look like a valley.", "The sums count the calculated bands' states within 1.2 eV of the band edges, with BoltzTraP2's limit on the Fermi function's argument (fd._FD_XMAX) set to 60. For the second set, our script finds the mean squared velocity at each energy in bins of 0.005 meV, on up to eight randomly shifted k-meshes.", "BoltzTraP2 interpolated the bands from 82 k-points that symmetry leaves distinct, and misses further points near the edges by about 2 meV. As a check, the sums were repeated with those further points in the interpolation, with other random shifts. That changes the given tables of Seebeck coefficients and conductivities by 2% or less, with a coefficient's size taken as at least 86 μV/K and at most 500.", "The highest power factor is sought among the dopings of 10¹⁷ to 10²¹ per cm³ that give the coefficient the carriers' own sign, and leave the Fermi level within 0.5 eV of the gap. At 300, 600 and 900 K it is still rising at one of those limits.", "The remaining notes are on the crystal's structure and ground state.", "The crystal lies 16 meV per atom above another structure of this formula, one from our own calculations in space group Cc."]}, "run_times": {"this_property": ["r²SCAN+SOC single point with band energies, 4 runs (16 atoms, 4×4×4 k-mesh): from 13 s (bands at 30 k-points) to 37 s (bands at 78 k-points) on 16 vCPUs (Intel Xeon), summing to 83 s.", "Gaussian-process model of a hybrid's correction to the bands, 4 runs: 1 to 2 s each on 4 vCPUs (AMD EPYC), summing to 6 s.", "HSE06+SOC single point with band energies, 3 runs (16 atoms, 3×3×3 k-mesh, light settings): from 3.0 min to 4.0 min (both of those: bands at 13 k-points) on 16 vCPUs (Intel Xeon), summing to 11 min.", "HSE06+SOC single point with band energies, 2 runs (16 atoms, 3×3×3 k-mesh, light settings): 2.3 min (bands at 5 k-points) and 19 min (bands at 116 k-points) on 16 vCPUs (Intel Xeon).", "BoltzTraP2, band interpolation and Boltzmann transport, 2 runs (16 atoms, 26 bands): 59 s (114 irreducible k-points) and 61 s (82 irreducible k-points) on 4 vCPUs (AMD EPYC).", "BoltzTraP2, band interpolation and search for valleys (16 atoms, 26 bands, 82 irreducible k-points): 4 s on 4 vCPUs (AMD EPYC).", "Together these used 8.9 vCPU-hours."]}}